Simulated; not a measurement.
{"series": "Loss of Br from MHBr3 as a radical, in the gas", "what_changes": "the central atom, M", "about": "These values are gathered from the members' own records, and the series may have further members that aren't given here. A pair of members is compared in the methods that have both. The methods disagree on it if two put it in opposite orders, each by more than any stated margin, and it's otherwise too close to tell if one is within that margin. Signs are counted likewise. A percentage is null where the mean size is within the margin. Agreement between methods doesn't show that they're right.", "quantities": [{"quantity": "the reaction's enthalpy at 298 K, in kJ/mol", "methods_and_checks": ["Single points, in Gaussian bases, on PBE0-D3(BJ) structures, with shared vibrational and spin–orbit terms. CCSD(T) is in a triple-zeta basis, with MP2's correction to quadruple zeta. A member may never have been made. The check that follows covers only the members that are marked as within it. On 36 measured main-group bond enthalpies (nearly all to H, halogens or alkyls, and none of them to Ga or In), ωB97M-V is off by a mean of 10 kJ/mol (3.1%), and passes the marks that were set beforehand."], "members": [{"member": "CHBr3", "note": "It's within the check.", "ωB97M-V": 242.7, "PBE0-D3(BJ)": 241.3, "r²SCAN-D4": 233.3, "ωB97M(2)": 252.8, "CCSD(T)": 249.4}, {"member": "SiHBr3", "note": "It's within the check.", "ωB97M-V": 373.8, "PBE0-D3(BJ)": 368.0, "r²SCAN-D4": 365.9, "ωB97M(2)": 381.1, "CCSD(T)": 377.4}, {"member": "GeHBr3", "note": "It's within the check.", "ωB97M-V": 306.9, "PBE0-D3(BJ)": 313.7, "r²SCAN-D4": 310.6, "ωB97M(2)": 323.1, "CCSD(T)": 321.9}, {"member": "SnHBr3", "note": "It's within the check.", "ωB97M-V": 299.0, "PBE0-D3(BJ)": 303.1, "r²SCAN-D4": 300.7, "ωB97M(2)": 312.3, "CCSD(T)": 308.7}], "agreement": {"margin": 4.0, "all methods": {"on_each_member's_sign": {"agree": 4, "disagree": 0}, "on_each_pair's_order": {"agree": 6, "disagree": 0}}, "PBE0-D3(BJ) against ωB97M-V": {"on_each_member's_sign": {"agree": 4, "disagree": 0}, "on_each_pair's_order": {"agree": 6, "disagree": 0}, "mean_difference": 0.925, "mean_absolute_difference_as_percent_of_the_mean_size": 1.5, "mean_absolute_difference_in_changes_between_members_as_percent_of_their_mean_size": 10.8}, "r²SCAN-D4 against ωB97M-V": {"on_each_member's_sign": {"agree": 4, "disagree": 0}, "on_each_pair's_order": {"agree": 6, "disagree": 0}, "mean_difference": -2.97, "mean_absolute_difference_as_percent_of_the_mean_size": 1.9, "mean_absolute_difference_in_changes_between_members_as_percent_of_their_mean_size": 12.2}, "ωB97M(2) against ωB97M-V": {"on_each_member's_sign": {"agree": 4, "disagree": 0}, "on_each_pair's_order": {"agree": 6, "disagree": 0}, "mean_difference": 11.7, "mean_absolute_difference_as_percent_of_the_mean_size": 3.8, "mean_absolute_difference_in_changes_between_members_as_percent_of_their_mean_size": 7.5}, "CCSD(T) against ωB97M-V": {"on_each_member's_sign": {"agree": 4, "disagree": 0}, "on_each_pair's_order": {"agree": 6, "disagree": 0}, "mean_difference": 8.75, "mean_absolute_difference_as_percent_of_the_mean_size": 2.9, "mean_absolute_difference_in_changes_between_members_as_percent_of_their_mean_size": 9.3}}}, {"quantity": "the length of the bond that breaks, in Å", "methods_and_checks": ["Relaxed in PBE0-D3(BJ), in the DFT code. On 33 measured gas-phase bond lengths, PBE0-D3(BJ) is off by a mean of 0.009 Å (0.5%), and passes the marks that were set beforehand."], "members": [{"member": "CHBr3", "PBE0-D3(BJ)": 1.92}, {"member": "SiHBr3", "PBE0-D3(BJ)": 2.196}, {"member": "GeHBr3", "PBE0-D3(BJ)": 2.281}, {"member": "SnHBr3", "PBE0-D3(BJ)": 2.454}]}]}